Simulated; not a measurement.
{"formula": "RbNaCeO3", "space_group": "P2_1/m", "property": "band gap", "method": {"name": "HSE06, without phonons or spin–orbit coupling, but for the values that name the coupling", "program": "dft", "known_error": "In our three tests on gaps that end in an empty f level, HSE06 without spin–orbit coupling lay 0 to 1.1 eV above the measured optical gap."}, "notes": ["HSE06's band edges were sought on its k-mesh, at points where the ground state's bands lie at or near their edges, and where its own levels pointed to a narrower gap. So a place that symmetry doesn't fix is usually taken from those bands, and is only rough.", "Coordinates of k are in the reciprocal axes of the conventional cell."], "structure": {"cell": {"a": 6.825, "b": 3.641, "c": 9.13, "beta": 103.34}, "sites": [["Rb", "2e", 0.1138, 0.25, 0.1762], ["Na", "2e", 0.821, 0.25, 0.4659], ["Ce", "2e", 0.385, 0.25, 0.8268], ["O", "2e", 0.0968, 0.25, 0.674], ["O", "2e", 0.5238, 0.25, 0.2833], ["O", "2e", 0.6811, 0.25, 0.0187]], "relaxed_in": "r²SCAN", "starting_structure": "a calculated one from the Alexandria database"}, "values": {"band_gap_eV": 4.16, "gap_type": "indirect", "valence_top_at": "near k = (0, 0.13, 0.5)", "conduction_bottom_at": "zone-boundary point k = (0.5, 0, 0)", "least_direct_gap_eV": 4.2, "least_direct_gap_at": "near k = (0, 0.13, 0.5)", "band_gap_with_spin_orbit_eV": 4.07}, "ground_state": {"method": "r²SCAN", "program": "dft", "energy_above_hull_meV_per_atom": 63, "band_gap_eV": 2.49, "magnetic_order": "none"}, "notes_on_the_results": {"notes": ["The gap with spin–orbit coupling is HSE06's, less the 0.09 eV that the coupling takes from the gap in r²SCAN on this structure."]}, "run_times": {"this_property": ["HSE06 single point with band energies (12 atoms, 50 k-points, bands at 8 k-points): 3.5 min on 16 vCPUs (Intel Xeon).", "r²SCAN+SOC single point with band energies (12 atoms, 48 k-points, with a search for the band edges over many further k-points): 11 s on 16 vCPUs (Intel Xeon).", "Together these used 59 vCPU-minutes.", "Of these, the runs added for a study of the band edges with spin–orbit coupling (methods run: r²SCAN+SOC) used 2.9 vCPU-minutes.", "A calculation may also rest on runs that weren't added for it."]}}